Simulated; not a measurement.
{"formula": "Y4ZrRh3", "space_group": "I4/mcm", "property": "plasma frequency and Fermi velocity", "method": {"name": "r²SCAN", "program": "The DFT code and BoltzTraP2 26.3.1", "known_error": "In our tests on 28 metals, its plasma frequencies missed the measured ones by 13% in the median and were mostly too high, most of all in the magnets Fe and FeSn, at 1.7 and 2.6 times the measured."}, "notes": ["BoltzTraP2 interpolated the bands from 383 irreducible k-points. The sums over the Fermi surface are at 300 K, without spin–orbit coupling. The plasma frequency is Drude's, unscreened. All electrons are taken to have one mean free path λ, which isn't calculated. Correlations that make electrons heavier are left out.", "These are the figures of the magnetic order that is given, and can change much with that order."], "caution": "The crystal's structure or ground state is in some doubt; see the notes after the results.", "structure": {"cell": {"a": 10.911, "c": 6.031}, "sites": [["Y", "16k", 0.0818, 0.2122, 0], ["Zr", "4b", 0, 0.5, 0.25], ["Rh", "4a", 0, 0, 0.25], ["Rh", "8h", 0.1476, 0.6476, 0]], "relaxed_in": "r²SCAN", "starting_structure": "a calculated one from the Alexandria database"}, "values": {"plasma_frequency_eV": 2.05, "rms_fermi_velocity_1e5_m_per_s": 2.09, "resistivity_times_mean_free_path_1e-16_ohm_m2": 26.7, "lowest_plasma_frequency_eV": 2.01, "highest_plasma_frequency_eV": 2.07, "resistivity_times_mean_free_path_along_best_axis_1e-16_ohm_m2": 26.5, "resistivity_times_mean_free_path_along_worst_axis_1e-16_ohm_m2": 26.8, "spin_polarisation_of_current_percent": 9}, "ground_state": {"method": "r²SCAN", "program": "dft", "energy_above_hull_meV_per_atom": 51, "magnetic_order": "ferromagnetic", "kind_of_order_is_decided_in_this_method": false}, "notes_on_the_results": {"notes": ["The plasma frequency is 2.07 eV in the ab plane and 2.01 along c, with a root mean square of 2.05.", "The resistivity times λ is 26.8 × 10⁻¹⁶ Ω m² in the ab plane and 26.5 along c, with a harmonic mean of 26.7.", "The mean plasma frequency is 1.51 eV for the majority spin and 1.38 eV for the minority spin, which add in squares. In these sums the two spins have 0.45 and 0.37 states per eV and atom, with root-mean-square velocities of 2.09 and 2.10 × 10⁵ m/s. With one relaxation time, the current's spin polarisation is 9%, in favour of the majority spin.", "The remaining notes are on the crystal's structure and ground state.", "The magnetic order is undecided, since the lowest states are too close to rank with confidence. DFT often gives a metal weak moments that the real one lacks, so this one's may not be real."]}, "run_times": {"this_property": ["r²SCAN single point with band energies, 7 runs (16 atoms, 256 k-points, spin-polarised): from 33 s (bands at 36 k-points) to 2.6 min (bands at 383 k-points) on 16 vCPUs, summing to 11 min.", "BoltzTraP2, band interpolation and Boltzmann transport, 4 runs (16 atoms): from 3 s (21 bands, 36 irreducible k-points) to 5 s (21 bands, 383 irreducible k-points) on 4 vCPUs (AMD EPYC), summing to 16 s.", "Together these used 3.0 vCPU-hours."]}}